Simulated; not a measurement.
{"formula": "YHfRu2", "space_group": "Fm-3m", "property": "Bader charges", "method": {"name": "r²SCAN, with Bader's analysis of the density", "program": "our DFT code", "known_error": "In our tests on over 100 crystals, our DFT code's and VASP's mean charges of an element differed by 0.01 e in the median, and by about 0.3 e at most, in perchlorates, where our DFT code's match a calculation with all the electrons."}, "notes": ["A Bader charge is not an oxidation state: in a salt it's usually smaller, and in an alloy it also counts how the atoms share the space.", "Our own script averages the atoms' charges, and gives any maximum of the density on a bond between two like atoms of a non-metal or metalloid to those atoms.", "Electrons between the atoms, as in an electride, count as an atom's unless the density has a maximum there.", "The values leave out spin–orbit coupling."], "caution": "The crystal's structure or ground state is in some doubt; see the notes after the results.", "structure": {"cell": {"a": 6.605}, "sites": [["Y", "4a", 0, 0, 0], ["Hf", "4b", 0.5, 0.5, 0.5], ["Ru", "8c", 0.25, 0.25, 0.25]], "relaxed_in": "r²SCAN", "starting_structure": "a calculated one from the Alexandria database"}, "values": {"mean_charges_e": {"Y": 1.53, "Hf": 1.49, "Ru": -1.51}, "mean_basin_volumes_Å3": {"Y": 13.2, "Hf": 14.1, "Ru": 22.4}}, "ground_state": {"method": "r²SCAN", "program": "our DFT code", "energy_above_hull_meV_per_atom": 52, "magnetic_order": "none"}, "repeats": [{"of": "Bader's analysis", "report": ["The program critic2 divided VASP's r²SCAN density of our DFT code's structure among the atoms by Bader's method.", "Bader charges, in e, as each element's mean: Y +1.52, Hf +1.45 and Ru −1.48."]}], "notes_on_the_results": {"notes": ["The remaining notes are on the crystal's structure and ground state.", "Another structure of this formula, one from Alexandria in space group P4/mmm, lies 46 meV per atom below the crystal."]}, "run_times": {"this_property": ["Our DFT code, r²SCAN single point with Bader charges (4 atoms, 14×14×14 k-mesh): 12 s on 4 vCPUs (Intel Xeon)."]}}